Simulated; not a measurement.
{"formula": "CaCuZn11", "space_group": "C2/m", "property": "plasma frequency and Fermi velocity", "method": {"name": "r²SCAN", "program": "The DFT code and BoltzTraP2 26.3.1", "known_error": "In our tests on 28 metals, its plasma frequencies missed the measured ones by 13% in the median and were mostly too high, most of all in the magnets Fe and FeSn, at 1.7 and 2.6 times the measured."}, "notes": ["BoltzTraP2 interpolated the bands from 6280 irreducible k-points. The sums over the Fermi surface are at 300 K, without spin–orbit coupling. The plasma frequency is Drude's, unscreened. All electrons are taken to have one mean free path λ, which isn't calculated. Correlations that make electrons heavier are left out."], "values": {"plasma_frequency_eV": 6.12, "rms_fermi_velocity_1e5_m_per_s": 7.81, "resistivity_times_mean_free_path_1e-16_ohm_m2": 11.1, "lowest_plasma_frequency_eV": 5.67, "highest_plasma_frequency_eV": 6.91, "resistivity_times_mean_free_path_along_best_axis_1e-16_ohm_m2": 9.75, "resistivity_times_mean_free_path_along_worst_axis_1e-16_ohm_m2": 12.0}, "structure": {"cell": {"a": 5.032, "b": 12.491, "c": 6.72, "beta": 111.91}, "sites": [["Ca", "2a", 0, 0, 0], ["Cu", "2d", 0, 0.5, 0.5], ["Zn", "2c", 0, 0, 0.5], ["Zn", "4e", 0.25, 0.25, 0], ["Zn", "8j", 0.108, 0.3904, 0.2234], ["Zn", "8j", 0.1875, 0.1749, 0.3568]], "relaxed_in": "r²SCAN", "starting_structure": "a calculated one from the Alexandria database"}, "ground_state": {"method": "r²SCAN", "program": "dft", "energy_above_hull_meV_per_atom": 43, "magnetic_order": "none"}, "notes_on_the_results": {"notes": ["The plasma frequency is 6.91 eV at 3° from a, 5.68 at 3° from the normal to the ab plane and 5.67 along b, with a root mean square of 6.12. On their own k-mesh, these sums have 0.35 states per eV and atom at the Fermi level.", "The resistivity times λ is 9.75 × 10⁻¹⁶ Ω m² at 4° from a, 11.9 along b and 12.0 at 4° from the normal to the ab plane, with a harmonic mean of 11.1."]}, "run_times": {"this_property": ["r²SCAN single point with band energies, 13 runs (13 atoms, 240 k-points): from 17 s (bands at 125 k-points) to 45 s (bands at 1,570 k-points) on 16 vCPUs (AMD EPYC), summing to 7.0 min.", "BoltzTraP2, band interpolation and Boltzmann transport, 4 runs (13 atoms, 7 bands): from 11 s (125 irreducible k-points) to 35 s (2,367 irreducible k-points) on 4 vCPUs (Intel Xeon), summing to 73 s.", "BoltzTraP2, band interpolation and Boltzmann transport (13 atoms, 7 bands, 6,280 irreducible k-points): 2.1 min on 32 vCPUs (AMD EPYC).", "Together these used 3.1 vCPU-hours."]}}